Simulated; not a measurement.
{"material": "amorphous SiO₂/largely crystalline HfO₂ with an oxide layer of 50% Ga and 50% Sc, at 3.6×10¹⁴ cations/cm²", "family": "thinner and thicker dipole layers between amorphous silica and largely crystalline hafnia", "design": {"dopant": "Sc", "codopant": "Ga", "share": 50, "cations": 4}, "added_cations_1e14_per_cm2": {"Ga": 1.81, "Sc": 1.81}, "method": "Learned potentials made this structure. NEP89 quenched the two films, and PET-MAD relaxed them, and then, with every mass set to 25 u, melted the middle of the stack at 5000 K, held it at 3200 K for 4.5 ps, cooled it to 1400 K in 9 ps and then to 100 K, and relaxed it. r²SCAN at 500 eV (PAW, Γ point, dipole correction) then relaxed it for up to 12 steps, towards 0.12 eV/Å. Atoms tagged 0 stayed where the potentials put them, and those tagged 2 moved as one body. The undoped stacks' and crystalline oxides' values were calculated beforehand in the DFT code, with the same PAW files. A threshold shift is the vacuum step of a blank, which is the same stack with a layer of HfO₂, less this stack's. The blank's layer has as many cations as this one. What HSE06 adds to the blank is taken from a blank with eight. No cell was tested for whether bonds still join the silica to the hafnia.", "check_against_measurements": "At this dose the method failed its check. With La, Al and Y, mean shifts from the blank were 0.165 V off, where predicting no shift gives 0.166, though the three came out in the measured order. From the stack with no layer, which wasn't the check's zero, they were 0.05 V off. The measured values were interpolated or scaled from other doses, and the other elements and quantities are unchecked at this one. No measured shift was compared for Ga. Measured with Sc alone, in other stacks: −0.05 V for a whole film of its oxide, with fixed charge taken out (Adachi et al., ECS Transactions 11(4), 157, 2007).", "limits": "There is no silicon channel, gate metal or fixed charge, and the layer was put at the interface by hand. The potentials have no explicit long-range electrostatics. PET-MAD's energies favour large dipoles more than r²SCAN's do, so it probably exaggerates differences between layers. The slab's free faces can set its gap. The melt's height is fixed by an assumed volume for each oxide, which the added thickness mostly repeats.", "note": "This is one small glass. Its step scatters from glass to glass by 0.6 to 1.2 V, depending on the layer, so only the mean of many is a prediction. A state's shares are as the DFT code divides it among the atoms, and another division would give other shares.", "zero_of_the_shifts": "The blank only adds HfO₂ to HfO₂, which should shift nothing, yet its vacuum step lies 0.21 ± 0.05 V from that of the stack with no layer, for an unknown cause. So the zero of these shifts is unsure by about that much, and those from the blank were mostly more negative than the measured ones. This layer's mean shift is negative from the blank and positive from the stack with no layer, so the calculation doesn't show which way it moves a threshold.", "threshold_shift_of_all_cells_V": {"mean": -0.055, "standard_error": 0.077, "cells": 127, "mean_from_the_stack_with_no_layer": 0.153}, "r2SCAN": {"vacuum_step_hafnia_less_silica_eV": -1.108, "slab_gap_eV": 4.408, "highest_filled_state_shares": {"Si": 0.0, "O": 0.95, "Hf": 0.05, "Sc": 0.0, "Ga": 0.0}, "lowest_empty_state_shares": {"Si": 0.03, "O": 0.5, "Hf": 0.37, "Sc": 0.01, "Ga": 0.09}, "threshold_shift_V": -0.213, "largest_force_left_eV_per_angstrom": 0.093, "dopants": {"Ga": {"effective_coordination_number": 3.59, "oxygen_bond_angstrom": 1.845, "share_of_its_oxygens_on_Si": 0.38, "share_of_its_oxygens_on_Hf": 0.88}, "Sc": {"effective_coordination_number": 4.65, "oxygen_bond_angstrom": 2.098, "share_of_its_oxygens_on_Si": 0.45, "share_of_its_oxygens_on_Hf": 0.82}}, "Si_O_Si_bridges": 42, "oxygens_on_one_Si": 12, "O_O_bonds": 0}, "structure_from_the_learned_potentials": {"cell_angstrom": [10.5, 10.5, 28.0], "elements": "Si Si O O O O Si Si O Si Si Si O O Si O O O O O Si Si Si O Si Si O O Si Si O Si O O O O O Si Si O O O O O O O O O O O Si O Si O O O Si O O O Si O O O O O O O O Si Si O O O O O Hf Hf Hf O O O Hf O O O O O Hf O Hf O Hf O O O O Hf O O Hf O Hf Hf Hf O O Hf Hf O Hf O O O O O Hf O O O O O Hf Hf Hf O Hf O Hf O O O O O O Hf O O O O O Hf O Hf Sc Sc O O Ga O O Ga O O", "tags": "1110111010001000001010101001111100010000111001100100101001011110011001011121111112121222212121211222122211121122221211122121211222111122222211211111111111", "positions_angstrom": [[0.517, 1.539, 10.58], [8.111, 1.107, 9.438], [1.822, 5.665, 9.782], [2.651, 1.291, 7.468], [0.418, 1.922, 12.15], [8.017, 9.596, 12.918], [5.445, 0.123, 15.184], [8.625, 1.405, 6.358], [6.994, 7.073, 12.659], [2.862, 2.906, 7.398], [1.826, 6.92, 8.751], [10.411, 3.842, 6.309], [4.25, 8.014, 13.609], [6.499, 3.457, 7.632], [7.624, 4.631, 7.676], [4.256, 3.054, 6.477], [7.015, 5.874, 6.852], [8.949, 10.359, 5.936], [5.7, 9.245, 11.81], [7.37, 8.236, 5.81], [7.792, 0.476, 13.83], [3.783, 0.12, 7.505], [2.185, 4.096, 10.094], [3.461, 9.398, 6.474], [7.173, 8.59, 11.984], [7.291, 8.768, 9.016], [8.755, 1.414, 8.001], [7.06, 5.858, 15.232], [9.613, 2.743, 12.644], [7.68, 3.93, 10.523], [6.182, 7.395, 17.052], [4.384, 8.32, 12.043], [2.096, 7.242, 5.605], [6.136, 8.044, 8.126], [7.091, 1.838, 5.872], [1.547, 8.637, 14.482], [9.135, 4.276, 7.221], [0.604, 6.722, 6.092], [6.324, 7.329, 6.663], [3.176, 3.6, 8.857], [1.606, 0.392, 10.268], [0.963, 2.978, 9.916], [7.317, 2.4, 10.061], [7.843, 4.937, 9.239], [9.776, 2.42, 5.726], [7.686, 8.196, 10.483], [1.581, 8.376, 9.433], [1.421, 3.504, 6.892], [3.222, 7.095, 7.928], [8.97, 3.776, 11.504], [3.409, 7.758, 6.45], [8.639, 8.682, 8.057], [5.872, 5.989, 12.088], [4.869, 7.239, 5.941], [3.129, 9.041, 11.376], [10.0, 7.893, 5.827], [8.78, 8.806, 6.409], [9.516, 0.938, 10.264], [7.026, 10.352, 9.264], [6.508, 4.671, 11.413], [1.013, 7.164, 14.72], [4.763, 6.868, 11.288], [2.75, 4.128, 11.621], [5.224, 0.85, 7.281], [3.758, 9.966, 8.966], [10.084, 3.701, 13.834], [2.131, 5.877, 14.47], [0.204, 5.249, 5.472], [0.657, 6.54, 7.71], [2.52, 9.59, 9.987], [5.748, 2.313, 6.76], [6.173, 0.862, 13.931], [3.71, 9.604, 18.07], [6.185, 2.336, 18.9], [7.864, 2.353, 22.523], [6.102, 3.863, 16.94], [5.252, 7.213, 15.146], [4.87, 4.093, 18.494], [4.734, 7.835, 18.348], [9.701, 9.265, 17.118], [1.672, 3.976, 16.891], [2.614, 5.857, 22.517], [10.458, 7.678, 18.26], [10.305, 2.356, 22.466], [8.467, 1.672, 12.998], [7.866, 5.851, 22.518], [2.607, 9.356, 22.52], [10.259, 7.608, 20.509], [9.01, 7.604, 22.096], [0.907, 9.346, 18.921], [6.423, 9.352, 20.996], [0.946, 2.332, 18.889], [9.011, 0.602, 22.098], [0.823, 5.829, 18.751], [7.536, 4.099, 20.706], [5.98, 0.866, 16.61], [8.571, 7.19, 18.175], [3.757, 0.604, 22.096], [5.01, 0.603, 20.511], [7.539, 0.6, 20.71], [8.992, 5.063, 14.709], [5.01, 7.602, 20.509], [3.758, 7.605, 22.093], [3.76, 4.105, 22.097], [7.744, 2.337, 17.042], [6.168, 9.386, 18.8], [6.19, 5.684, 18.929], [1.174, 5.857, 20.99], [7.516, 5.756, 17.397], [4.42, 5.376, 15.908], [6.424, 5.851, 20.995], [7.538, 7.604, 20.708], [5.01, 4.103, 20.513], [10.261, 0.604, 20.51], [8.243, 0.609, 18.076], [10.306, 5.856, 22.463], [2.576, 5.766, 16.716], [6.119, 9.132, 15.321], [3.764, 2.336, 18.039], [2.288, 7.608, 20.701], [2.289, 0.607, 20.704], [3.979, 3.275, 14.288], [6.423, 2.35, 20.996], [5.678, 4.038, 14.945], [1.171, 9.357, 20.99], [7.619, 3.31, 15.107], [4.985, 0.622, 18.429], [10.302, 9.357, 22.465], [1.174, 2.356, 20.992], [2.612, 2.356, 22.522], [3.666, 5.838, 18.419], [8.299, 3.98, 18.254], [9.778, 2.335, 17.067], [1.437, 0.626, 16.796], [5.048, 9.352, 22.463], [9.011, 4.101, 22.093], [5.054, 2.352, 22.469], [5.056, 5.856, 22.469], [7.859, 9.353, 22.528], [2.288, 4.106, 20.706], [9.513, 5.208, 16.54], [10.319, 4.02, 18.213], [10.26, 4.102, 20.507], [10.286, 0.489, 18.138], [7.715, 9.528, 16.926], [2.503, 9.514, 16.03], [1.043, 7.132, 16.447], [8.268, 0.34, 15.364], [3.114, 4.574, 13.347], [3.678, 7.702, 16.423], [3.861, 0.131, 15.223], [2.088, 2.23, 17.323], [10.08, 6.671, 14.186], [5.096, 5.468, 13.441]]}, "structure_after_r2SCAN": {"cell_angstrom": [10.5, 10.5, 28.0], "elements": "Si Si O O O O Si Si O Si Si Si O O Si O O O O O Si Si Si O Si Si O O Si Si O Si O O O O O Si Si O O O O O O O O O O O Si O Si O O O Si O O O Si O O O O O O O O Si Si O O O O O Hf Hf Hf O O O Hf O O O O O Hf O Hf O Hf O O O O Hf O O Hf O Hf Hf Hf O O Hf Hf O Hf O O O O O Hf O O O O O Hf Hf Hf O Hf O Hf O O O O O O Hf O O O O O Hf O Hf Sc Sc O O Ga O O Ga O O", "tags": "1110111010001000001010101001111100010000111001100100101001011110011001011121111112121222212121211222122211121122221211122121211222111122222211211111111111", "positions_angstrom": [[0.472, 1.537, 10.521], [8.094, 1.094, 9.42], [1.802, 5.66, 9.769], [2.651, 1.291, 7.468], [0.339, 1.902, 12.09], [7.872, 9.312, 12.939], [5.212, -0.246, 15.029], [8.625, 1.405, 6.358], [6.785, 6.836, 12.541], [2.862, 2.906, 7.398], [1.826, 6.92, 8.751], [10.411, 3.842, 6.309], [4.017, 7.796, 13.5], [6.499, 3.457, 7.632], [7.624, 4.631, 7.676], [4.256, 3.054, 6.477], [7.015, 5.874, 6.852], [8.949, 10.359, 5.936], [5.574, 9.042, 11.752], [7.37, 8.236, 5.81], [7.612, 0.226, 13.766], [3.783, 0.12, 7.505], [2.108, 4.071, 10.027], [3.461, 9.398, 6.474], [7.032, 8.369, 11.946], [7.291, 8.768, 9.016], [8.755, 1.414, 8.001], [6.736, 5.506, 15.091], [9.45, 2.525, 12.642], [7.575, 3.891, 10.494], [5.795, 6.965, 16.913], [4.216, 8.178, 11.965], [2.096, 7.242, 5.605], [6.136, 8.044, 8.126], [7.091, 1.838, 5.872], [1.245, 8.293, 14.311], [9.135, 4.276, 7.221], [0.604, 6.722, 6.092], [6.324, 7.329, 6.663], [3.176, 3.6, 8.857], [1.586, 0.421, 10.2], [0.863, 2.978, 9.823], [7.27, 2.372, 9.997], [7.843, 4.937, 9.239], [9.776, 2.42, 5.726], [7.638, 8.117, 10.456], [1.551, 8.395, 9.372], [1.421, 3.504, 6.892], [3.222, 7.095, 7.928], [8.739, 3.688, 11.639], [3.409, 7.758, 6.45], [8.639, 8.682, 8.057], [5.613, 5.812, 11.964], [4.869, 7.239, 5.941], [3.024, 9.031, 11.348], [10.0, 7.893, 5.827], [8.78, 8.806, 6.409], [9.482, 0.907, 10.244], [7.026, 10.352, 9.264], [6.276, 4.538, 11.247], [0.7, 6.829, 14.556], [4.541, 6.736, 11.169], [2.646, 4.003, 11.535], [5.224, 0.85, 7.281], [3.758, 9.966, 8.966], [9.882, 3.373, 13.921], [1.829, 5.559, 14.318], [0.204, 5.249, 5.472], [0.657, 6.54, 7.71], [2.482, 9.604, 9.947], [5.748, 2.313, 6.76], [5.975, 0.534, 13.815], [3.366, 9.22, 17.898], [5.832, 1.928, 18.733], [7.496, 1.916, 22.347], [5.774, 3.446, 16.75], [4.933, 6.854, 15.009], [4.539, 3.67, 18.312], [4.361, 7.438, 18.186], [9.386, 8.88, 16.915], [1.356, 3.592, 16.715], [2.246, 5.421, 22.34], [10.092, 7.264, 18.064], [9.938, 1.919, 22.29], [8.363, 1.359, 12.896], [7.498, 5.415, 22.342], [2.239, 8.92, 22.344], [9.891, 7.172, 20.333], [8.642, 7.168, 21.92], [0.556, 8.905, 18.74], [6.056, 8.916, 20.819], [0.624, 1.918, 18.713], [8.643, 0.165, 21.922], [0.467, 5.424, 18.576], [7.169, 3.663, 20.53], [5.688, 0.487, 16.471], [8.172, 6.885, 17.964], [3.39, 0.168, 21.92], [4.642, 0.166, 20.335], [7.171, 0.164, 20.534], [8.683, 4.766, 14.551], [4.642, 7.166, 20.333], [3.39, 7.169, 21.917], [3.392, 3.668, 21.921], [7.447, 1.914, 16.823], [5.824, 8.978, 18.619], [5.869, 5.233, 18.763], [0.806, 5.421, 20.814], [7.18, 5.368, 17.237], [4.078, 5.003, 15.715], [6.056, 5.415, 20.818], [7.17, 7.168, 20.532], [4.642, 3.667, 20.337], [9.893, 0.168, 20.334], [7.941, 0.215, 17.948], [9.939, 5.42, 22.287], [2.245, 5.389, 16.541], [5.892, 8.766, 15.209], [3.423, 1.928, 17.852], [1.92, 7.172, 20.525], [1.921, 0.171, 20.528], [3.734, 2.944, 14.078], [6.055, 1.914, 20.82], [5.409, 3.702, 14.766], [0.803, 8.921, 20.814], [7.338, 2.981, 14.914], [4.644, 0.226, 18.254], [9.934, 8.921, 22.289], [0.806, 1.92, 20.816], [2.245, 1.92, 22.345], [3.34, 5.429, 18.234], [7.979, 3.589, 18.064], [9.473, 1.94, 16.896], [1.133, 0.229, 16.623], [4.681, 8.916, 22.287], [8.643, 3.665, 21.917], [4.687, 1.916, 22.293], [4.688, 5.42, 22.293], [7.491, 8.917, 22.352], [1.921, 3.67, 20.53], [9.17, 4.896, 16.392], [9.978, 3.615, 18.043], [9.892, 3.666, 20.331], [9.973, 0.079, 17.961], [7.399, 9.115, 16.842], [2.23, 9.173, 15.826], [0.706, 6.754, 16.271], [7.999, 0.135, 15.327], [2.865, 4.317, 13.275], [3.33, 7.333, 16.259], [3.628, -0.227, 15.045], [1.744, 1.847, 17.136], [9.772, 6.355, 14.002], [4.842, 5.238, 13.298]]}, "run_times": ["melt and quench of 2 cells with the learned potential PET-MAD, 64 runs (154 atoms): 1,962 to 5,348 s each on 4 vCPUs (AMD EPYC, Intel Xeon).", "r²SCAN relaxation, 128 runs (154 atoms): 89 to 797 s each on 16 vCPUs (AMD EPYC, Intel Xeon).", "HSE06 single point, 4 runs (154 atoms): 390 to 873 s each on 16 vCPUs (AMD EPYC, Intel Xeon)."]}